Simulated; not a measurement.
{"formula": "Tl6MoO12", "space_group": "R-3", "property": "effective masses", "method": {"name": "r²SCAN without spin–orbit coupling or phonons, as the bare bands' conductivity masses, averaged over each edge's carriers at 300 K", "program": "The DFT code and BoltzTraP2 26.3.1"}, "notes": ["A carrier's mass is the harmonic mean over directions.", "The distance to the next band is the least at one k-point, among the states within 0.1 eV of the edge.", "Coordinates of k are in the reciprocal axes of the conventional cell."], "caution": "Some of these results are doubtful; see the notes after them.", "structure": {"cell": {"a": 9.762, "c": 9.397}, "sites": [["Tl", "18f", 0.0421, 0.2561, 0.652], ["Mo", "3a", 0, 0, 0], ["O", "18f", 0.0201, 0.2225, 0.397], ["O", "18f", 0.0251, 0.175, 0.8862]], "relaxed_in": "r²SCAN", "starting_structure": "a calculated one from the Alexandria database"}, "values": {"electron_mass_mₑ": 0.19, "electron_masses_by_direction_mₑ": {"in the ab plane": 0.2, "along c": 0.18}, "electron_density_of_states_mass_mₑ": 0.19, "effective_density_of_conduction_states_at_300_K_per_cm3": 2e+18, "conduction_bottom_at": "Γ", "distance_to_the_next_conduction_band_eV": 1.99, "hole_mass_mₑ": 6.4, "hole_masses_by_direction_mₑ": {"in the ab plane": 5.8, "along c": 8.1}, "hole_density_of_states_mass_mₑ": 12, "effective_density_of_valence_states_at_300_K_per_cm3": 1.1e+21, "valence_top_at": "near k = (0.17, 0, 0.13)", "distance_to_the_next_valence_band_eV": 0.0}, "ground_state": {"method": "r²SCAN", "program": "dft", "energy_above_hull_meV_per_atom": 11, "magnetic_order": "none"}, "notes_on_the_results": {"notes": ["The gap of these bands, 0.65 eV, is well under HSE06's with spin–orbit coupling, 1.45, so a light band's mass is probably too light.", "The remaining notes are on the crystal's structure and ground state.", "At its size, the gap in r²SCAN is typically 20 to 40% too narrow, by our tests, and can be under half the real one."], "on_the_method": {"known_error": "We have no test on bands as narrow as its holes', whose masses depend strongly on the functional, and whose real carriers often hop as small polarons."}}, "run_times": {"this_property": ["r²SCAN single point with band energies, 6 runs (19 atoms, 100 k-points): from 11 s (bands at 46 k-points) to 30 s (bands at 320 k-points) on 16 vCPUs, summing to 2.0 min.", "r²SCAN single point with band energies (19 atoms, 100 k-points, bands at 1 k-point): 18 s on 4 vCPUs (Intel Xeon).", "BoltzTraP2, band interpolation and Boltzmann transport (19 atoms, 8 bands, 649 irreducible k-points): 40 s on 4 vCPUs (AMD EPYC).", "Together these used 36 vCPU-minutes."]}}